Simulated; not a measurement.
{"formula": "NbCoAs", "space_group": "Pnma", "property": "dilute substitutional solute", "of": {"solute": "Ni"}, "method": {"name": "r²SCAN supercell, relaxed in a fixed cell and corrected for its strain", "program": "dft", "known_error": "In pure non-magnetic metals, plain r²SCAN missed 22 measured heats of solution by 0.13 eV on average and up to 0.5, 32 changes of volume by 0.6 Å³ and up to 3.8, with transition metals' the worst, and 18 bindings with a vacancy by 0.07 eV and up to 0.2, and all three heats at saturation were 0.3 to 0.7 eV too high; no compound was checked; no magnet was checked in this functional."}, "notes": ["One atom of Ni took the place of one of Co or As or Nb in a ferromagnetic supercell of 48 atoms that repeats every 9.5 Å, and the atoms were relaxed in the fixed cell. Each of three unlike sites was calculated.", "The remaining notes are on the crystal's structure and ground state.", "r²SCAN puts the magnetic metals Cr, Fe and Co too low in energy beside many of their compounds, so one that has been made can seem unstable, most of all where that element is among its competing phases.", "r²SCAN can give a metal moments that are too large, or that the real one lacks, and can choose the wrong order."], "values": {"replaces": "Co", "heat_of_solution_from_its_element_eV": -0.14, "chemical_potential_of_the_replaced_atom_for_that_heat_from_its_element_eV": 0.0, "heat_of_solution_at_saturation_eV": 0.04, "change_of_volume_Å3_per_solute_atom": 0.7, "solute_moment_μB": 0.2}, "structure": {"cell": {"a": 6.302, "b": 3.715, "c": 7.139}, "sites": [["Nb", "4c", 0.02, 0.25, 0.1712], ["Co", "4c", 0.1462, 0.25, 0.5659], ["As", "4c", 0.28, 0.25, 0.8793]], "relaxed_in": "r²SCAN", "starting_structure": "a calculated one from the Materials Project"}, "ground_state": {"method": "r²SCAN", "program": "dft", "energy_above_hull_meV_per_atom": 32, "magnetic_order": "ferromagnetic"}, "notes_on_the_results": {"notes": ["Its heat of solution on Co is −0.14 eV, counted from ferromagnetic fcc Ni (space group Fm-3m), so dissolving it gives off heat. By these energies the host lies above a mixture of other phases, and so can't grow in equilibrium. The conditions that those would set stand in for its growth, and of them the one that favours the solute most is taken, with a chemical potential, counted from the element at 0 K, of 0.00 eV for Co, in equilibrium with elemental Co. The heat would be 0.04 eV on As and 0.45 eV on Nb, in the growth that favours each. So those differences needn't be site preferences. The Ni prefers the site of Co to that of Nb by 0.59 eV where the host is grown poorest in Co or Nb, and the site of Co to that of As by 0.18 eV where it is poorest in As. At saturation the heat on Co is 0.04 eV, with chemical potentials, counted from the elements at 0 K, of −0.18 eV for Ni and 0.00 eV for Co, in equilibrium with elemental Co, solid NbAs from the Materials Project and solid NbNiAs from the Materials Project. The higher the heat at saturation, the less dissolves. The host lies 32 meV per atom above its competing phases of other formulas, and is taken as level with them for the chemical potentials, which is a convention: setting them by the host and some of those phases could move a heat by many times that much.", "With the Ni on Co, relaxing moves the nearest atoms: 4 As by 0.01 Å outwards on average; 2 Co by under 0.01 Å. The Ni ends 0.04 Å off the site, and as nearest neighbours has 4 As at 2.35 to 2.39 Å and 2 Co at 2.81 Å. By the cell's stress and the host's bulk modulus, each atom of Ni would swell the crystal by 0.7 Å³, or 5% of a mean atom's volume. The Ni has a moment of 0.16 μB, along the host's. It changes the crystal's net moment by −0.58 μB.", "On As the Ni would change the volume by −2.6 Å³, has a moment of 0.39 μB along the host's, and has 4 Co at 2.38 to 2.41 Å and 5 Nb at 2.54 to 2.58 Å. On Nb it would change the volume by −4.1 Å³, has a moment of 0.13 μB along the host's, and has 5 As at 2.36 to 2.77 Å, 6 Co at 2.69 to 3.24 Å and 2 Nb at 2.91 Å.", "No site between the atoms was calculated. Each cell was relaxed again after the Ni had been pushed 0.3 Å off its place, so that no symmetry could hold it. That gained no more than 0.02 eV. A lower form may still have been missed. Zero-point motion and the entropy of vibrations are left out."]}, "run_times": {"this_property": ["Choice of a supercell: 2 s on 16 vCPUs (AMD EPYC).", "r²SCAN single point, 12 runs (spin-polarised): from 16 s (12 atoms, 864 k-points) to 9.7 min (48 atoms, 6×6×6 k-mesh) on 16 vCPUs, summing to 24 min.", "r²SCAN relaxation in a fixed cell, 9 runs (48 atoms, 3×3×3 k-mesh, spin-polarised): from 95 s (5 steps) to 6.1 min (8 steps) on 16 vCPUs, summing to 29 min.", "Together these used 14 vCPU-hours.", "Its runs, timed or not, include those on the perfect crystal, but not any shared ones behind its elements' energies and its competing phases."]}}